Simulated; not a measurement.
{"formula": "LaV2Al20", "space_group": "Fd-3m", "property": "sound speeds, the Debye temperature, and rough estimates of the thermal conductivity", "method": {"name": "Christoffel's equation for sound, starting from the crystal as relaxed in r²SCAN", "program": "dft", "run_in": "r²SCAN", "by_quantity": ["Debye temperature, longitudinal speed of sound, transverse speed of sound: r²SCAN, from the elastic constants"], "in_general": "The elastic constants, from strained cells in the ground state's own method, give the speeds and the Debye temperature. Cahill's model gives the conductivity of a glass, and Slack's formula a rough one for the crystal, with no scattering calculated and the anharmonicity guessed from Poisson's ratio. In our test on 51 measured crystals, with r²SCAN's elastic constants, Slack's was typically off by a factor of 2.6, either way. The ground state's own program gives the stresses. Our own scripts fit the elastic constants to them, and apply the published formulas."}, "values": {"longitudinal_sound_speed_of_a_polycrystal_in_km/s": 7.4, "shear_sound_speed_of_a_polycrystal_in_km/s": 4.41, "Debye_mean_of_the_sound_speeds_in_km/s": 4.87, "highest_sound_speed_in_any_direction_in_km/s": 7.53, "lowest_sound_speed_in_any_direction_in_km/s": 4.17, "acoustic_impedance_of_a_polycrystal_in_MRayl": 25.2, "Debye_temperature_from_the_elastic_constants_in_K": 570, "least_lattice_thermal_conductivity_at_300_K_by_Cahill's_model_in_W/(m_K)": 1.13, "lattice_thermal_conductivity_at_300_K_by_Slack's_formula_in_W/(m_K)": null}, "structure": {"origin_choice": 2, "cell": {"a": 14.488}, "sites": [["La", "8a", 0.125, 0.125, 0.125], ["V", "16d", 0.5, 0.5, 0.5], ["Al", "16c", 0, 0, 0], ["Al", "48f", 0.4874, 0.125, 0.125], ["Al", "96g", 0.0584, 0.0584, 0.3268]], "relaxed_in": "r²SCAN", "starting_structure": "a measured one from the Crystallography Open Database"}, "notes_on_the_results": {"notes": ["Sound, from the elastic constants by the DFT code's r²SCAN: in a polycrystal 7.40 km/s lengthwise and 4.41 in shear, from a bulk modulus of 98.2 GPa, a shear modulus of 66.2 GPa and a density of 3.41 g/cm³. Its acoustic impedance is 25.2 MRayl.", "The three waves' speeds in km/s are 7.21, 4.57 and 4.57 along a. Over all directions they range from 4.17 to 7.53.", "Debye temperature: 570 K, from a mean speed of 4.87 km/s, which is over the single crystal's directions and weights the slowest waves most.", "Cahill's model gives 1.13 W/(m K) at 300 K for the conductivity that its lattice would have as a glass, which is roughly the least that it could have.", "In r²SCAN it is a metal, whose electrons carry and scatter heat, so Slack's estimate is left out."]}, "run_times": {"this_calculation": ["r²SCAN relaxation in a fixed cell for the elastic constants, 2 runs (46 atoms, 7×7×7 k-mesh): 1.7 min (4 steps) and 2.0 min (5 steps) on 16 vCPUs (AMD EPYC)."]}}